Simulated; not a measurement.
{"formula": "CaZn2TeO6", "space_group": "R3", "property": "Raman spectrum", "method": {"name": "harmonic modes at Γ, from force constants, Born charges and Raman tensors by perturbation theory in r²SCAN, with Placzek's formula for a powder's areas at 532 nm and 300 K, off resonance", "program": "The DFT code, with our own scripts for the modes, their symmetries and their areas", "known_error": "In our tests on 40 insulators, half of 110 measured Raman lines were met within 1.4%, and nine in ten within 7%; the line of largest area was the one that is measured strongest in 8 of 10 crystals (whose spectra we took from memory), and no efficiency was set against a measured one."}, "notes": ["Strongest means of largest area. Widths aren't calculated, and a narrow line may stand taller.", "Only a few kinds of bond are examined in naming a mode's motion, so it may also stretch others.", "Stability away from Γ wasn't calculated.", "The values leave out spin–orbit coupling.", "The remaining notes are on the crystal's structure and ground state.", "The gap in r²SCAN is typically 20 to 30% too narrow, by our tests."], "caution": "Some of these results are doubtful; see the notes after them.", "structure": {"cell": {"a": 5.33, "c": 14.398}, "sites": [["Ca", "3a", 0, 0, 0], ["Zn", "3a", 0, 0, 0.217], ["Zn", "3a", 0, 0, 0.7251], ["Te", "3a", 0, 0, 0.5113], ["O", "9b", 0.0284, 0.3514, 0.1081], ["O", "9b", 0.0636, 0.6894, 0.2626]], "relaxed_in": "r²SCAN", "starting_structure": "a calculated one from the Alexandria database"}, "values": {"lines_allowed_by_symmetry": 18, "strongest_line_cm-1": 718, "strongest_line_percent_of_area": 46, "strongest_line_efficiency_1e-9_per_cm_per_sr": 170, "total_efficiency_1e-9_per_cm_per_sr": 370, "lines": [{"frequency_cm-1": 92, "symmetry": "A", "area_percent_of_strongest": 4, "kinetic_energy_and_motion": "Zn 82%"}, {"frequency_cm-1": 110, "symmetry": "A", "area_percent_of_strongest": 7, "kinetic_energy_and_motion": "Zn 70%, O 23%"}, {"frequency_cm-1": 124, "symmetry": "E", "area_percent_of_strongest": 17, "kinetic_energy_and_motion": "Zn 59%, O 39%"}, {"frequency_cm-1": 194, "symmetry": "E", "area_percent_of_strongest": 8, "kinetic_energy_and_motion": "Zn 50%, O 31%"}, {"frequency_cm-1": 225, "symmetry": "A", "area_percent_of_strongest": 1, "kinetic_energy_and_motion": "Ca 70%, O 22%"}, {"frequency_cm-1": 238, "symmetry": "E", "area_percent_of_strongest": 3, "kinetic_energy_and_motion": "O 50%, Ca 34%"}, {"frequency_cm-1": 251, "symmetry": "E", "area_percent_of_strongest": 4, "kinetic_energy_and_motion": "O 49%, Ca 32%"}, {"frequency_cm-1": 312, "symmetry": "E", "area_percent_of_strongest": 1, "kinetic_energy_and_motion": "O 39%, Zn 25%, Te 23%"}, {"frequency_cm-1": 353, "symmetry": "A", "area_percent_of_strongest": 9, "kinetic_energy_and_motion": "O 71%, Te 24%"}, {"frequency_cm-1": 362, "symmetry": "A", "area_percent_of_strongest": 1, "kinetic_energy_and_motion": "O 73%"}, {"frequency_cm-1": 395, "symmetry": "A", "area_percent_of_strongest": 8, "kinetic_energy_and_motion": "O 97%"}, {"frequency_cm-1": 417, "symmetry": "E", "area_percent_of_strongest": 9, "kinetic_energy_and_motion": "O 82%"}, {"frequency_cm-1": 508, "symmetry": "E", "area_percent_of_strongest": 5, "kinetic_energy_and_motion": "O 90%; stretches Zn–O"}, {"frequency_cm-1": 521, "symmetry": "A", "area_percent_of_strongest": 2, "kinetic_energy_and_motion": "O 90%"}, {"frequency_cm-1": 601, "symmetry": "E", "area_percent_of_strongest": 10, "kinetic_energy_and_motion": "O 100%; stretches Te–O"}, {"frequency_cm-1": 648, "symmetry": "E", "area_percent_of_strongest": 8, "kinetic_energy_and_motion": "O 94%; stretches Te–O"}, {"frequency_cm-1": 652, "symmetry": "A", "area_percent_of_strongest": 20, "kinetic_energy_and_motion": "O 95%; stretches Te–O"}, {"frequency_cm-1": 718, "symmetry": "A", "area_percent_of_strongest": 100, "kinetic_energy_and_motion": "O 99%; stretches Te–O"}], "optical_modes_by_where_symmetry_allows_them": {"Raman and infrared": "9A + 9E"}, "mean_electronic_permittivity": 3.81}, "ground_state": {"method": "r²SCAN", "program": "dft", "energy_above_hull_meV_per_atom": 67, "magnetic_order": "none"}, "notes_on_the_results": {"notes": ["In the vibration at 718 cm⁻¹, with the largest move of an atom taken as 0.1 Å, the first-order changes of length include +0.05 to +0.10 Å for Te–O (1.93 Å long), −0.04 Å for Zn–O (1.96 to 2.01 Å long) and −0.07 to −0.04 Å for Ca–O (2.26 to 2.38 Å long, and changing most at 2.26).", "For the three strongest lines, the sites with at least 15% of the kinetic energy are: O2 (77%) and O1 (23%) in the A line at 718 cm⁻¹; O1 (64%) and O2 (31%) in the A line at 652 cm⁻¹; Zn2 (33%), Zn1 (25%), O2 (24%) and O1 (16%) in the E line at 124 cm⁻¹. An element's sites are numbered in the structure's order.", "With a least direct gap of only 2.78 eV in r²SCAN, the Raman strengths are rough, and in our test a gap of 1.2 eV gave ZnO the wrong strongest line. They grow fast as a gap narrows, so any error in the gap shows in them, and a laser of 2.33 eV that is near the real gap, or above it, gives other strengths, by resonance.", "Polar modes are given at their transverse frequencies, with only the Raman area that is scattered within about 15 cm⁻¹ of those. Their longitudinal and oblique waves scatter at other frequencies, up to 733 cm⁻¹, and are left out of the lines, the total and the shares."]}, "run_times": {"this_property": ["r²SCAN DFPT Γ-point phonons, permittivity and Born charges with their ground state (10 atoms, 5×5×5 k-mesh, further k-points of its own for the field's response): 47 s on 16 vCPUs (Intel Xeon).", "r²SCAN DFPT Raman tensors and χ⁽²⁾ with their ground state (10 atoms, 5×5×5 k-mesh, further k-points of its own for the field's response): 21 s on 16 vCPUs (AMD EPYC).", "Together these used 18 vCPU-minutes."]}}